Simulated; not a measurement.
{"formula": "CsI", "space_group": "Pm-3m", "property": "a structure, formation energy and energy above competing phases from up to four learned potentials", "method": {"name": "a look by learned potentials, starting from the crystal as relaxed in r²SCAN+rVV10", "program": "UPET 0.3.1; MACE 0.3.16; ASE 3.30", "run_in": "the learned potential PET-MAD", "as_run": ["Learned potentials relaxed the crystal again, with its symmetry kept, so the structure and all values here come from their relaxations and not from DFT's. They give no moments and no gap. This is PET-MAD's structure."], "in_general": "Up to four learned potentials, and not DFT, relax the crystal, its elements and its likeliest competing phases: PET-MAD 1.6 and PET-OMATPES, which learned r²SCAN, and PET-OMat and MACE-MPA-0, which learned PBE. The first that suits it gives the values. None has dispersion or tells magnetic orders apart. For nine in ten dense, nonmagnetic crystals, volume was within 1% of r²SCAN's, and energy above competing phases within 25 meV per atom. ASE relaxes each structure, and our own scripts compare their energies. A gas is taken as a solid, with a fixed correction to r²SCAN's gas in the potentials that learned that functional."}, "notes": ["potential | learned from | space group | volume (Å³ per atom) | formation energy (eV per atom) | height above the lowest mixture (meV per atom) | height above the formula's lowest other listed structure (meV per atom)", "Fixed settings of the potentials' relaxations of a crystal and its competing phases, unless a run says otherwise: BFGS moves the atoms and the cell together, in steps of up to 0.15 Å, until the forces are under 0.003 eV/Å or ten energies in a row lie within 0.04 meV per atom. It stops after 300 steps, or fewer in a cell of over 20 atoms, and has then settled only if its energy moved by under 2 meV per atom in the last fifth of those steps."], "structure": {"cell": {"a": 4.537}, "sites": [["Cs", "1a", 0, 0, 0], ["I", "1b", 0.5, 0.5, 0.5]], "relaxed_in": "r²SCAN+rVV10", "starting_structure": "a measured one from the Crystallography Open Database"}, "values": {"volume_in_a_learned_potential_at_its_own_relaxed_structure_in_Å³_per_atom": 48.56, "formation_energy_in_a_learned_potential_at_its_own_relaxed_structures_in_eV_per_atom": -1.793, "energy_above_competing_phases_in_a_learned_potential_at_its_own_relaxed_structures_in_meV_per_atom": -266}, "notes_on_the_results": {"notes": ["Learned potentials relaxed the crystal again, with its symmetry kept, so the structure and all values here come from their relaxations and not from DFT's. They give no moments and no gap. This is PET-MAD's structure.", "Relaxed CsI: space group Pm-3m, 2 atoms in the primitive cell, 48.56 Å³ per atom, 4.44 g/cm³", "{\"group\": \"Pm-3m\", \"cell\": {\"a\": 4.597}, \"sites\": [[\"Cs\", \"1a\", 0, 0, 0], [\"I\", \"1b\", 0.5, 0.5, 0.5]]}", "Neighbours: Cs has 8 I at 3.98 Å [CsI₈ cube]. I has 8 Cs at 3.98 Å.", "PET-MAD | r²SCAN | Pm-3m | 48.56 | −1.793 | −266 | −5", "PET-OMATPES | r²SCAN | Pm-3m | 48.56 | −1.777 | −221 | 11", "PET-OMat | PBE | Pm-3m | 51.01 | −1.538 | −203 | 32", "MACE-MPA-0 | PBE | Pm-3m | 51.09 | −1.519 | −177 | 28", "Each potential's energies are on its own scale. It relaxed the elements too, and the listed phases that were likeliest to compete: 2 compounds of other formulas and 3 other structures of this formula. In PET-MAD the energy above these competing phases is −266 meV per atom, which is the height above the mixture.", "In each potential, the lowest mixture is 79% Cs₆I₅ (from Alexandria, space group C2/m) and 21% CsI₂ (from Alexandria, space group C2/m), by atoms. In each potential, the formula's lowest other listed structure is CsI (from the Materials Project, space group Fm-3m).", "The two that learned r²SCAN differ by over 40 meV per atom in a height, although their atoms are arranged alike, so at least one of them is far off here.", "Relaxing the crystal took 2 steps in PET-MAD, 0 steps in PET-OMATPES (from PET-MAD's result), 3 steps in PET-OMat and 3 steps in MACE-MPA-0."]}, "run_times": {"this_calculation": ["The learned potentials MACE-MPA-0, PET-MAD, PET-OMat and PET-OMATPES, relaxation in each, 10 runs: from 12 s (2 atoms) to 30 s (11 atoms) on 4 vCPUs, summing to 3.4 min."]}}